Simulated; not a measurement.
{"formula": "WO3", "space_group": "P6_3cm", "property": "spin–orbit splittings at the band edges", "method": {"name": "r²SCAN with spin–orbit coupling", "program": "dft", "known_error": "In our tests on 11 semiconductors with no atom heavier than tellurium, r²SCAN's split-off energies were typically 5% under the measured ones (in Carrier and Wei, arXiv:cond-mat/0403409), while its gaps are usually too narrow, and its spin splittings have had only one test against measurement (Sakano et al., arXiv:1205.3005)."}, "notes": ["The bands, and so the gap, were made self-consistent with spin–orbit coupling, with no atom moved.", "Coordinates of k are in the reciprocal axes of the conventional cell.", "The remaining notes are on the crystal's structure and ground state.", "The gap in r²SCAN is typically 20 to 30% too narrow, by our tests.", "With spin–orbit coupling a gap in r²SCAN is usually too narrow, so it needn't be nearer the real one than the gap without."], "caution": "The crystal's structure or ground state is in some doubt; see the notes after the results.", "structure": {"cell": {"a": 7.385, "c": 7.674}, "sites": [["W", "6c", 0.471, 0, 0], ["O", "6c", 0.4969, 0, 0.2303], ["O", "12d", 0.2086, 0.4253, 0.4775]], "relaxed_in": "r²SCAN", "starting_structure": "a calculated one from the Materials Project"}, "values": {"r²SCAN_gap_without_the_coupling_eV": 2.4, "r²SCAN_gap_with_the_coupling_eV": 2.25, "valence_top_at": "Γ", "conduction_bottom_at": "near k = (0.1, 0.09, 0)", "valence_spin_splitting_meV": 0, "valence_spin_splitting_coefficient_α_eV_Å": "under 0.05", "conduction_spin_splitting_meV": 210, "conduction_spin_splitting_coefficient_α_eV_Å": 0.88}, "measured": ["Measured on WO3 (P21/c): band gap 2.76 eV.", "Measured on WO3 (P21/c): band gap 2.7 eV."], "ground_state": {"method": "r²SCAN", "program": "dft", "energy_above_hull_meV_per_atom": 11, "magnetic_order": "none"}, "notes_on_the_results": {"notes": ["Without the coupling, the valence edge at Γ has three levels within 39 meV. With it, the second pair of levels there lies 12 meV lower than the first, and the third 45 meV lower. The closest fit to one threefold level has a split-off energy of 15 meV. That doesn't count as a value, since unrelated levels can fit so small an energy by chance.", "Without the coupling, the conduction edge isn't a threefold level that lies clear of the other bands, so it gets no split-off energy.", "Spins at the valence edge: the band's two branches lie within 1 meV of each other. Near Γ they have no splitting that is linear in k, or one with a coefficient under 0.05 eV Å.", "Spins at the conduction edge: the next level's spin isn't opposed to the edge's. The edge and the nearest level with an opposed spin lie 207 meV apart. The edge lies 0.169 Å⁻¹ from Γ, where time reversal makes them meet, and 104 meV lower than the band there. Near Γ they part by 2αk, with a linear coefficient α of 0.88 eV Å across [0 0 1] and next to nothing along it. The spins circle round the point at right angles to k, in Rashba's pattern. Their component along any one axis makes up at most 50% of their squared length, with each direction of k weighted by its splitting squared. Rashba's pattern makes up 100% of the spins' squared length, with the same weights.", "The remaining notes are on the crystal's structure and ground state.", "The crystal lies 11 meV per atom above another structure of this formula, a measured one (COD 2106293) in space group P-1."]}, "run_times": {"this_property": ["r²SCAN+SOC single point with band energies (24 atoms, 3×3×3 k-mesh, with a search for the band edges over many further k-points): 62 s on 16 vCPUs (AMD EPYC)."]}}